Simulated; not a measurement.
{"formula": "HfTa2Mo3", "space_group": "P4/mmm", "property": "electric field gradients and quadrupole couplings", "method": {"name": "r²SCAN", "program": "dft", "known_error": "In our tests on 74 crystals, 83 quadrupole couplings of various elements lay typically 10% from the measured ones, and within 25% four times in five, though small ones can be far off."}, "notes": ["The gradients are for atoms at rest. Vzz is the tensor's principal value of largest size. A coupling is the size of eQVzz/h, for the isotope's tabulated quadrupole moment Q (Stone, IAEA, INDC(NDS)-0833, 2021). A site's number counts its element's sites in the structure's order.", "Spin–orbit coupling is left out, which can move the gradients at and beside Hf and Ta. In our tests it moved some heavy elements' by next to nothing, and Bi's in Bi₂Se₃ by over half."], "caution": "Some of these results are doubtful; see the notes after them.", "values": {"sites": {"Hf": {"Vzz_1e21_V_per_m2": -2.68, "asymmetry": 0.0, "Vzz_axis": "along c", "isotope": "177Hf", "quadrupole_coupling_size_MHz": 218, "highest_NQR_line_MHz": 46.8}, "Ta": {"Vzz_1e21_V_per_m2": null}, "Mo1": {"Vzz_1e21_V_per_m2": -1.71, "asymmetry": 0.0, "isotope": "95Mo", "quadrupole_coupling_size_MHz": 0.912, "highest_NQR_line_MHz": 0.274}, "Mo2": {"Vzz_1e21_V_per_m2": 1.72, "asymmetry": 0.0, "isotope": "95Mo", "quadrupole_coupling_size_MHz": 0.917, "highest_NQR_line_MHz": 0.275}}}, "structure": {"cell": {"a": 3.234, "c": 9.824}, "sites": [["Hf", "1a", 0, 0, 0], ["Ta", "2g", 0, 0, 0.3354], ["Mo", "1d", 0.5, 0.5, 0.5], ["Mo", "2h", 0.5, 0.5, 0.1769]], "relaxed_in": "r²SCAN", "starting_structure": "a calculated one from the Alexandria database"}, "ground_state": {"method": "r²SCAN", "program": "dft", "energy_above_hull_meV_per_atom": 67, "magnetic_order": "none"}, "notes_on_the_results": {"notes": ["In 10²¹ V/m², Vzz comes out as +0.74 (asymmetry 0.00) at Ta. That isn't given as a value, since it changes much with the k-points.", "At Hf, a coarser mesh of k-points changes the gradient by 14%.", "At Mo1 and Mo2, a coarser mesh of k-points may change the gradient by up to a quarter, or by 0.04 × 10²¹ V/m² where it is small."]}, "run_times": {"this_property": ["r²SCAN single point with electric field gradients (6 atoms, 3,888 k-points): 15 s on 16 vCPUs (AMD EPYC).", "r²SCAN single point with electric field gradients (6 atoms, 1,800 k-points): 16 s on 4 vCPUs (AMD EPYC).", "Together these used 5.1 vCPU-minutes."]}}